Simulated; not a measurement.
{"reaction": "BH2Br → BH2 + Br", "what": "Loss of Br from bromoborane as a radical, in the gas", "about": "Each species is calculated as one uncharged molecule in vacuum, in its lowest form found, whatever its form in a real solid, liquid or vapour. Molecules are chosen to fill series, and some have never been made.", "series": ["Loss of Br from MH2Br as a radical, in the gas", "Loss of X from BH2X as a radical, in the gas", "Loss of Br from BBrZ2 as a radical, in the gas", "Loss of Br from BBrₙH₃₋ₙ as a radical, in the gas"], "method": {"program": "The DFT code, in Gaussian basis sets, with all electrons and scalar relativity (X2C).", "structures": "Shapes, conformers and spins were searched with the learned potential OrbMol-v2. The lowest few of each spin were then relaxed in PBE0-D3(BJ), which also gave the harmonic vibrations. That used x2c-TZVPPall on C and H, and the energies' basis on other atoms.", "energies": "Single points on those structures, each with a search for lower electronic states, in x2c-TZVPPall (quadruple zeta from K on) with added diffuse functions, and with no counterpoise correction. Open shells are unrestricted, and so is a singlet where that lowers it. Each species has the spin that is lowest in ωB97M-V, which is the main method. ωB97M(2) is a double hybrid.", "CCSD(T)": "On restricted Hartree–Fock orbitals, in x2c-TZVPPall, plus MP2's change on going to x2c-QZVPPall with added diffuse functions. Hf to Hg instead have cc-pwCVTZ-PP and cc-pwCVQZ-PP, with core potentials. The valence is correlated, with any shells just under it, and the rest is frozen. It isn't extrapolated to a complete basis.", "thermal_terms": "An ideal gas at 1 bar, of rigid rotors with PBE0-D3(BJ)'s unscaled harmonic vibrations. The entropy of modes under about 100 cm⁻¹ is damped by Grimme's formula. Only one conformer counts, so entropies and free energies of floppy molecules are rough. All the methods share these terms, and the spin–orbit shift.", "charges_and_bond_orders": "Intrinsic charges and spin populations come from the DFT code's own form of intrinsic atomic orbitals, and bond orders are Wiberg–Mayer indices in similar orbitals.", "spin_orbit_coupling": "Only degenerate radicals' first-order lowering is counted, from their PBE0 orbitals, or for a free atom from the DFT code's built-in PBE atom."}, "check_against_measurements": "This reaction counts as unchecked, as the check had too few cases like it. On 36 measured main-group bond enthalpies (nearly all to H, halogens or alkyls, and none of them to Ga or In), ωB97M-V is off by a mean of 10 kJ/mol (3.1%), and passes the marks that were set beforehand.", "check_of_the_search": "Of 139 random reactions that were searched again, with 2.5 times the effort and other random starts, 0 of 263 species and 2 of 32 saddles came out over 4 kJ/mol lower. The largest fall in a barrier was 41 kJ/mol (13%). The reaction enthalpies moved by a mean of 0.1 kJ/mol (0.04%). That leaves out 1 whose repeat hadn't ended.", "products_less_reactants": {"enthalpy_at_298_K_kJ_per_mol": {"ωB97M-V": 442.8, "PBE0-D3(BJ)": 442.6, "r²SCAN-D4": 437.9, "ωB97M(2)": 446.6, "CCSD(T)": 443.0}, "agreement": "The 5 values agree on its sign. They span 9 kJ/mol, or 2% of ωB97M-V's.", "its_parts_kJ_per_mol": {"ωB97M-V electronic energy": 468.8, "spin–orbit shift": -15.4, "PBE0-D3(BJ) zero-point energy": -16.2, "heating to 298 K": 5.7}, "PBE0-D3(BJ)_entropy_at_298_K_J_per_mol_K": 123, "ωB97M-V_Gibbs_energy_at_1_bar_kJ_per_mol": {"298 K": 406, "500 K": 381, "700 K": 355}, "D3(BJ)_dispersion's_part_of_PBE0's_value_kJ_per_mol": 3.0}, "the_broken_bond_in_PBE0-D3(BJ)": {"ligand": "Br", "distances_Å": {"B–Br": 1.889}, "bond_order": 1.38, "relaxed_force_constant_N_per_m": 307, "ligand's_intrinsic_charge_e": 0.0, "ligand's_Bader_charge_e": -0.61, "electronic_energy_to_part_the_unrelaxed_fragments_kJ_per_mol": 469, "their_relaxation_afterwards_kJ_per_mol": {"the rest": -1, "the ligand": 0}}, "ceilings_on_the_rate": {"method": "A rough ceiling, as no path was searched: the equilibrium constant, times the rate at which the two products would rejoin if every collision of hard spheres 5 Å across did so, and at most kT/h. A barrier to rejoining, a change of spin or the need to line up makes the real rate lower, perhaps by powers of ten. It's the forward rate alone, in the high-pressure limit, so a small molecule at a reactor's pressure can be far slower, and a surface far faster. The rates aren't checked against measurements, and an error of 10 kJ/mol changes one 8-fold at 300 °C. The methods share their entropies, whose error can be tenfold too, and isn't in the spread.", "200 °C": {"log10_of_the_rate_per_s": {"ωB97M-V": -32.3, "PBE0-D3(BJ)": -32.3, "r²SCAN-D4": -31.8, "ωB97M(2)": -32.8, "CCSD(T)": -32.4}, "spread_across_methods_in_powers_of_ten": 1.0, "in_ωB97M-V": {"set_by": "the products' parting", "ΔH_kJ_per_mol": 445, "log10_of_the_prefactor_of_exp(−ΔH/RT)_per_s": 16.7}}, "300 °C": {"log10_of_the_rate_per_s": {"ωB97M-V": -23.8, "PBE0-D3(BJ)": -23.8, "r²SCAN-D4": -23.4, "ωB97M(2)": -24.2, "CCSD(T)": -23.8}, "spread_across_methods_in_powers_of_ten": 0.8, "in_ωB97M-V": {"set_by": "the products' parting", "ΔH_kJ_per_mol": 445, "log10_of_the_prefactor_of_exp(−ΔH/RT)_per_s": 16.8}}, "400 °C": {"log10_of_the_rate_per_s": {"ωB97M-V": -17.8, "PBE0-D3(BJ)": -17.8, "r²SCAN-D4": -17.4, "ωB97M(2)": -18.1, "CCSD(T)": -17.8}, "spread_across_methods_in_powers_of_ten": 0.7, "in_ωB97M-V": {"set_by": "the products' parting", "ΔH_kJ_per_mol": 445, "log10_of_the_prefactor_of_exp(−ΔH/RT)_per_s": 16.7}}}, "species": [{"species": "BH2Br", "name": "bromoborane", "formula": "H2BBr", "spin": "singlet", "starts_relaxed": {"by the learned potential": 16, "by DFT, until clearly higher": 3}, "in_PBE0-D3(BJ)": {"bonds_to_the_centre": [{"ligand": "H", "count": 2, "distances_Å": {"B–H": 1.188}, "bond_order": 0.97, "relaxed_force_constant_N_per_m": 390, "ligand's_intrinsic_charge_e": 0.04}, {"ligand": "Br", "count": 1, "distances_Å": {"B–Br": 1.889}, "bond_order": 1.38, "relaxed_force_constant_N_per_m": 307, "ligand's_intrinsic_charge_e": 0.0}], "angles_degrees": {"Br–B–H": [118], "H–B–H": [124]}, "centre's_charge_e": {"intrinsic": -0.08, "Bader": 1.85}, "dipole_moment_D": 0.52, "highest_filled_level_eV": -8.2, "orbital_gap_eV": 6.2, "zero_point_energy_kJ_per_mol": 54.0, "entropy_at_298_K_J_per_mol_K": 246, "strongest_harmonic_infrared_bands_[cm⁻¹,km/mol]": [[700, 56], [965, 20], [1191, 89], [2619, 94], [2742, 69]], "atoms_Å": "B 0.000 0.000 0.000; H 0.173 0.732 -0.920; H 0.828 -0.273 0.806; Br -1.708 -0.782 0.193"}}, {"species": "BH2", "name": "boron dihydride", "formula": "H2B", "spin": "doublet", "⟨S²⟩_in_ωB97M-V": 0.751, "starts_relaxed": {"by the learned potential": 8, "by DFT, until clearly higher": 3}, "in_PBE0-D3(BJ)": {"bonds_to_the_centre": [{"ligand": "H", "count": 2, "distances_Å": {"B–H": 1.191}, "bond_order": 1.0, "relaxed_force_constant_N_per_m": 385, "ligand's_intrinsic_charge_e": 0.03}], "angles_degrees": {"H–B–H": [129]}, "centre's_charge_e": {"intrinsic": -0.07, "Bader": 1.27}, "centre's_intrinsic_spin_population": 1.02, "dipole_moment_D": 0.5, "highest_filled_level_eV": -6.16, "orbital_gap_eV": 3.82, "zero_point_energy_kJ_per_mol": 37.8, "entropy_at_298_K_J_per_mol_K": 194, "strongest_harmonic_infrared_bands_[cm⁻¹,km/mol]": [[978, 8], [2583, 14], [2755, 93]], "atoms_Å": "B 0.000 0.000 0.000; H -1.164 -0.142 0.206; H 0.718 -0.601 -0.736"}}, {"species": "Br", "name": "bromine atom", "formula": "Br", "smiles": "[Br]", "spin": "doublet", "⟨S²⟩_in_ωB97M-V": 0.752}], "run_times": ["search over shapes, conformers and spins, with the learned potential OrbMol-v2, 2 runs (3 to 4 atoms): 11 to 17 s each on 4 vCPUs (AMD EPYC).", "PBE0-D3(BJ) relaxations and vibrations, in the DFT code, 3 runs (1 to 4 atoms): 7 to 34 s each on 4 vCPUs (AMD EPYC, Intel Xeon).", "single points in four functionals, with PBE0's charges and bond orders, in the DFT code, 3 runs (1 to 4 atoms): 12 to 19 s each on 4 vCPUs (AMD EPYC, Intel Xeon).", "CCSD(T) in a triple-zeta basis, and MP2 in a quadruple-zeta one, in the DFT code, 3 runs (1 to 4 atoms): 4 to 8 s each on 4 vCPUs (AMD EPYC).", "PBE0-D3(BJ) single points of the two unrelaxed fragments, in the DFT code (3 atoms): 6 s on 4 vCPUs (AMD EPYC)."]}